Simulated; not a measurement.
{"formula": "Ca6Cu2Au", "space_group": "Immm", "property": "Bader charges", "method": {"name": "r²SCAN, with Bader's analysis of the density", "program": "our DFT code", "known_error": "In our tests on over 100 crystals, our DFT code's and VASP's mean charges of an element differed by 0.01 e in the median, and by about 0.3 e at most, in perchlorates, where our DFT code's match a calculation with all the electrons."}, "notes": ["Sites are numbered by element in the order of the structure's list, and are given only where an element's atoms differ by 0.05 e or more.", "A Bader charge is not an oxidation state: in a salt it's usually smaller, and in an alloy it also counts how the atoms share the space.", "Our own script averages the atoms' charges, and gives any maximum of the density on a bond between two like atoms of a non-metal or metalloid to those atoms.", "Electrons between the atoms, as in an electride, count as an atom's unless the density has a maximum there.", "The values leave out spin–orbit coupling."], "caution": "Some of these results are doubtful; see the notes after them.", "values": {"mean_charges_e": {"Ca": null, "Cu": -1.76, "Au": -2.53}, "charges_of_unlike_sites_e": {"Cu1": -1.72, "Cu2": -1.81}, "mean_basin_volumes_Å3": {"Ca": 18.8, "Cu": 37.0, "Au": 55.3}, "electrons_outside_the_atoms_per_formula_unit": null}, "structure": {"cell": {"a": 9.775, "b": 10.064, "c": 10.471}, "sites": [["Ca", "8l", 0, 0.3084, 0.24], ["Ca", "8m", 0.1998, 0, 0.1726], ["Ca", "8n", 0.2739, 0.3228, 0], ["Cu", "4g", 0, 0.1266, 0], ["Cu", "4i", 0, 0, 0.3864], ["Au", "2b", 0, 0.5, 0.5], ["Au", "2d", 0.5, 0, 0.5]], "relaxed_in": "r²SCAN", "starting_structure": "a calculated one from the Alexandria database"}, "ground_state": {"method": "r²SCAN", "program": "our DFT code", "energy_above_hull_meV_per_atom": 73, "magnetic_order": "none"}, "notes_on_the_results": {"notes": ["The density has maxima away from the nuclei, whose 0.92 electrons per formula unit belong to no atom.", "Some are so faint that a small change of the density could remove them. Ca has +1.16 e with them and about +1.01 without, so its charge is not settled.", "The basins leave out 6% of the cell, where the density is under 0.001 electrons per bohr³ or belongs to no atom."]}, "run_times": {"this_property": ["Our DFT code, r²SCAN single point with Bader charges (18 atoms, 192 k-points): 35 s on 16 vCPUs (Intel Xeon)."]}}